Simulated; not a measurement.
{"material": "5 layers of MoS₂, stacked as AbA BaB AcA BaB AbA", "series": ["5 layers of MoS₂: the stacking changes"], "method": "Plane-wave PAW DFT in VASP, with static nuclei and a dipole correction, for a free-standing stack. It's relaxed in r²SCAN+rVV10 at 380 eV and 12×12 k-points, and again in each of rev-vdW-DF2, optB86b-vdW and LDA, on that method's own lattice. The lattice is the lone layer's. HSE06-D3(BJ) gives single points on the r²SCAN+rVV10 structures, at 350 eV and 6×6 k-points. Levels are generalised Kohn–Sham ones, on the mesh and the lines of symmetry, or for HSE06 on its mesh and at the main method's edges and valleys. Spin–orbit coupling is left out unless it's named, and starts with spin were tried in r²SCAN+rVV10. Each layer's type of structure is assumed, and it may never have been made in that form. The stacking is chosen, and keeps its threefold symmetry. It needn't be the lowest. The FFT grids are set by hand, so that compared runs share them, and VASP warns wherever one is under its accurate size.", "definitions": "A stacking's letters are its planes' sites from the bottom, with capitals for the anions and a space between layers. Two layers are parallel if the sites run the same way from the first plane of each to its second. The binding energy is against the layers alone on the same lattice, per area of one interface, and a spacing is between the facing planes of atoms. The potential's step is the electrostatic potential in the vacuum above less that below, and so is positive where the dipole points up. An electron's vacuum level is that much higher below than above. The polarisation is the dipole per area, which is ε₀ times the step. The moved electrons are those that cross the middle of a gap as the layers are put together.", "known_errors": ["Against measurements, r²SCAN+rVV10's mean absolute error, as a share of their mean, is 16% for the steps of BN's and four dichalcogenides' parallel stacks of 2 to 6 layers (chiefly Wang et al., arXiv:2108.07659, and Cao et al., arXiv:2407.20303; 14 values, mostly too low; 18% in changes between like cases, with 13 of 16 the right way; mark met); 0.3% for hexagonal layers' lattice constants, against their bulk crystals' (11 values, mostly too high; 2.2% in changes between like cases, with 53 of 53 the right way; mark met); 1.6% for the distances between layers' middles, against their bulk crystals' (13 values, mostly too high; 3.4% in changes between like cases, with 67 of 67 the right way; mark met). The marks are our own, and were set beforehand.", "r²SCAN+rVV10's steps are 10% off measured ones in bilayers and 20% in thicker stacks, for BN and dichalcogenides. It puts MoS₂'s above those of WS₂, MoSe₂ and WSe₂, where the one study of all four puts it lowest.", "The LDA has no long-range dispersion. Its binding energies in an early sample of bilayers differ from r²SCAN+rVV10's by 34% (144 cases, mostly below, and 50% at worst).", "Band edges and gaps weren't checked against measurements. These methods' gaps, HSE06's included, are usually under a free layer's quasiparticle gap."], "layers": [{"layer": "MoS₂", "structure": "trigonal prismatic (H)", "r²SCAN+rVV10": {"own_lattice_constant_A": 3.171, "strain_percent": 0.0, "size_of_its_own_step_V": 0.0}}], "each_layer_against_the_one_below": ["antiparallel", "parallel", "parallel", "antiparallel"], "lattice_constant_A": {"r²SCAN+rVV10": 3.171, "rev-vdW-DF2": 3.163, "optB86b-vdW": 3.161, "LDA": 3.12}, "binding_energy_meV_per_A2": {"r²SCAN+rVV10": 22.24, "LDA": 12.73}, "spacings_from_the_bottom_A": {"r²SCAN+rVV10": [3.12, 3.09, 3.09, 3.12], "rev-vdW-DF2": [3.042, 3.016, 3.016, 3.042], "optB86b-vdW": [3.06, 3.038, 3.038, 3.06], "LDA": [2.926, 2.897, 2.897, 2.926]}, "potential's_step_mV": {"r²SCAN+rVV10": 0.0, "rev-vdW-DF2": 0.0, "optB86b-vdW": 0.0, "LDA": 0.0, "HSE06-D3(BJ)": 0.0}, "methods_agree_on_its_sign": "too small to tell", "polarisation_pC_per_m": {"r²SCAN+rVV10": 0.0, "rev-vdW-DF2": 0.0, "optB86b-vdW": 0.0, "LDA": 0.0, "HSE06-D3(BJ)": 0.0}, "rise_of_the_mean_potential_at_the_atoms_from_each_layer_to_the_next_mV": {"r²SCAN+rVV10": [7.7, -54.1, 54.1, -7.7], "rev-vdW-DF2": [8.9, -60.0, 60.0, -8.9], "rev-vdW-DF2 with spin–orbit coupling": [9.0, -59.9, 59.9, -9.0], "optB86b-vdW": [7.8, -56.1, 56.1, -7.8], "LDA": [13.6, -78.3, 78.3, -13.6], "HSE06": [6.8, -49.6, 49.6, -6.7]}, "electrons_moved_up_across_each_gap_1e12_per_cm2": {"r²SCAN+rVV10": [-0.1, 1.78, -1.78, 0.1]}, "gap_eV": {"r²SCAN+rVV10": 1.107, "rev-vdW-DF2": 0.933, "rev-vdW-DF2 with spin–orbit coupling": 0.914, "optB86b-vdW": 0.969, "LDA": 0.795, "HSE06": 1.516}, "valence_and_conduction_edges_against_the_vacuum_above_eV": {"r²SCAN+rVV10": [-5.494, -4.387], "rev-vdW-DF2": [-5.503, -4.57], "rev-vdW-DF2 with spin–orbit coupling": [-5.5, -4.586], "optB86b-vdW": [-5.48, -4.511], "LDA": [-5.385, -4.59], "HSE06": [-5.735, -4.218]}, "their_places": {"r²SCAN+rVV10": ["Γ, with 4%, 24%, 44%, 24% and 4% on the layers from the bottom", "0.53 of the way from Γ to K, with 12%, 27%, 22%, 27% and 12% on the layers from the bottom"], "rev-vdW-DF2 with spin–orbit coupling": ["Γ, with 4%, 24%, 45%, 24% and 4% on the layers from the bottom", "0.53 of the way from Γ to K, with 10%, 28%, 23%, 28% and 10% on the layers from the bottom"], "HSE06": ["Γ, with 4%, 24%, 44%, 24% and 4% on the layers from the bottom", "K, with 0%, 50%, 0%, 50% and 0% on the layers from the bottom"]}, "r²SCAN+rVV10_structure": {"cell_A": [[2.7463, -1.5856, 0.0], [2.7463, 1.5856, 0.0], [0.0, 0.0, 43.0]], "fractional_positions": {"S": "0.0000 0.0000 0.1743; 0.0000 0.0000 0.2468; 0.3333 0.3333 0.3194; 0.3333 0.3333 0.3919; 0.0000 0.0000 0.4638; 0.0000 0.0000 0.5362; 0.3333 0.3333 0.6081; 0.3333 0.3333 0.6806; 0.0000 0.0000 0.7532; 0.0000 0.0000 0.8257", "Mo": "0.3333 0.3333 0.2106; 0.0000 0.0000 0.3556; 0.6667 0.6667 0.5000; 0.0000 0.0000 0.6444; 0.3333 0.3333 0.7894"}}, "run_times": ["r²SCAN+rVV10 relaxation in VASP, 3 runs (3 atoms): 91 to 119 s each on 8 vCPUs (AMD EPYC).", "r²SCAN+rVV10 relaxation in VASP (15 atoms): 825 s on 16 vCPUs (AMD EPYC).", "r²SCAN+rVV10 single point and bands in VASP (15 atoms): 249 s on 32 vCPUs (AMD EPYC).", "rev-vdW-DF2 relaxation in VASP, 3 runs (3 to 15 atoms): 71 to 453 s each on 8 vCPUs (AMD EPYC).", "rev-vdW-DF2 single point and bands in VASP (15 atoms): 403 s on 16 vCPUs (AMD EPYC).", "rev-vdW-DF2 single point and bands with spin–orbit coupling in VASP (15 atoms): 1,196 s on 32 vCPUs (AMD EPYC).", "optB86b-vdW relaxation in VASP, 3 runs (3 to 15 atoms): 59 to 487 s each on 8 vCPUs (AMD EPYC).", "optB86b-vdW single point and bands in VASP (15 atoms): 317 s on 16 vCPUs (AMD EPYC).", "LDA relaxation in VASP, 3 runs (3 to 15 atoms): 29 to 628 s each on 8 vCPUs (AMD EPYC, Intel Xeon).", "LDA single point and bands in VASP (15 atoms): 225 s on 16 vCPUs (Intel Xeon).", "r²SCAN+rVV10 single points with spin in VASP (15 atoms): 1,706 s on 16 vCPUs (AMD EPYC).", "r²SCAN+rVV10 single points of the layers, together and alone, in VASP (15 atoms): 475 s on 16 vCPUs (Intel Xeon).", "HSE06-D3(BJ) single point in VASP (15 atoms): 1,420 s on 32 vCPUs (Intel Xeon)."]}